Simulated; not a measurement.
{"formula": "La2Cu(SeO3)4", "space_group": "P2_1/c", "property": "dielectric response", "method": {"name": "r²SCAN finite displacements for the vibrations and the Born charges, by forces and Berry phases, and HSE06 perturbation theory for the electronic permittivity, at 0 K, in its magnetic order", "program": "dft", "known_error": "In our tests of this method on magnetic insulators in which HSE06 gave a value, most of them with a U, the electronic permittivity was typically 5% from the measured one (12 crystals, whose mean errors reached 10%), and the static one typically 7% (15, many measured at room temperature, whose mean errors reached 21%)."}, "notes": ["Perturbation theory here doesn't take r²SCAN with spin, so the electronic permittivity is HSE06's, on the same structure.", "The indices and the reflectance, at normal incidence, hold well below the gap and above the vibrations, and the polarisability is by Clausius and Mossotti's relation. A single permittivity is a mean over directions, and the single index and the reflectance follow from the mean electronic permittivity. The principal indices are listed lowest first, and the birefringence is their spread.", "Tensors have x along a and y in the plane of a and b, and a Born tensor is that of the atom at its site's listed position, with a row for each direction of the field. An element's sites are numbered in the structure's order.", "The listed frequencies are harmonic, at Γ and transverse, with each degenerate set given once. Stability away from Γ wasn't calculated.", "The remaining notes are on the crystal's structure and ground state.", "r²SCAN can choose the wrong magnetic order, or give one to a crystal that really has none."], "caution": "The crystal's structure or ground state is in some doubt; see the notes after the results.", "values": {"static_permittivity": 9.18, "electronic_permittivity": 3.27, "ionic_permittivity": 5.91, "refractive_index": 1.81, "principal_refractive_indices": [1.763, 1.801, 1.861], "birefringence": 0.098, "reflectance_below_the_gap": 0.083, "electronic_polarisability_Å3_per_formula_unit": 30.8, "static_permittivity_tensor": [[7.79, 0, -0.65], [0, 10.1, 0], [-0.65, 0, 9.66]], "electronic_permittivity_tensor": [[3.16, 0, -0.12], [0, 3.24, 0], [-0.12, 0, 3.41]], "born_charges_e": [{"site": "La", "mean": 4.32, "tensor": [[4.06, -0.47, -0.27], [-0.13, 4.43, 0.21], [-0.13, 0.46, 4.48]]}, {"site": "Cu", "mean": 1.89, "tensor": [[1.79, 0.87, -0.24], [1.11, 1.52, 0.03], [0.22, 0.21, 2.37]]}, {"site": "Se1", "mean": 2.78, "tensor": [[2.87, -0.82, 0.51], [-0.82, 2.62, 0.58], [-0.08, 1.06, 2.86]]}, {"site": "Se2", "mean": 2.61, "tensor": [[2.17, 0.38, -0.71], [0.44, 2.75, 0.14], [-0.88, 0.1, 2.89]]}, {"site": "O1", "mean": -1.56, "tensor": [[-1.5, -1.36, -0.03], [-0.67, -2.25, -0.09], [0.22, 0.49, -0.93]]}, {"site": "O2", "mean": -1.7, "tensor": [[-1.54, -0.13, 0.05], [0.19, -1.03, -0.95], [0.47, -0.33, -2.54]]}, {"site": "O3", "mean": -1.92, "tensor": [[-2.52, -0.34, -0.37], [0.08, -0.99, -0.27], [-0.66, -0.61, -2.25]]}, {"site": "O4", "mean": -1.72, "tensor": [[-1.0, -0.48, 0.66], [-0.1, -1.49, 0.59], [-0.03, 0.59, -2.68]]}, {"site": "O5", "mean": -1.84, "tensor": [[-1.74, 0.15, 0.33], [0.67, -2.49, -0.39], [0.85, -0.79, -1.29]]}, {"site": "O6", "mean": -1.92, "tensor": [[-1.7, 0.29, -0.04], [0.98, -2.31, 0.1], [0.12, -0.27, -1.73]]}], "infrared_active_frequencies_cm-1": [29, 49, 67, 80, 92, 93, 109, 110, 120, 125, 136, 139, 144, 146, 147, 155, 159, 168, 183, 188, 194, 206, 207, 214, 228, 233, 235, 243, 248, 282, 282, 338, 343, 348, 364, 378, 384, 408, 422, 451, 459, 512, 519, 539, 553, 653, 655, 686, 688, 727, 739, 745, 785, 815, 818, 825, 837], "permittivity_that_each_adds": [0.08, 0.25, 0.35, 0.01, 0.1, 0.13, 0.14, 0.06, 0.0, 0.0, 1.02, 0.03, 0.1, 0.56, 0.09, 0.06, 0.02, 0.31, 0.58, 0.03, 0.01, 0.05, 0.01, 0.08, 0.02, 0.0, 0.03, 0.02, 0.07, 0.02, 0.04, 0.06, 0.02, 0.11, 0.2, 0.01, 0.05, 0.14, 0.0, 0.0, 0.18, 0.01, 0.0, 0.12, 0.01, 0.21, 0.06, 0.13, 0.03, 0.04, 0.1, 0.11, 0.01, 0.01, 0.0, 0.03, 0.01], "other_optical_frequencies_cm-1": [49, 55, 61, 69, 83, 84, 94, 101, 110, 123, 128, 132, 135, 137, 149, 153, 166, 168, 170, 171, 182, 188, 214, 218, 227, 232, 238, 241, 311, 319, 349, 355, 377, 388, 403, 436, 450, 455, 459, 477, 518, 529, 675, 679, 692, 716, 719, 735, 766, 771, 813, 821, 835, 844], "highest_polar_longitudinal_frequency_cm-1": 849}, "structure": {"cell": {"a": 10.627, "b": 7.147, "c": 8.433, "beta": 110.67}, "sites": [["La", "4e", 0.4158, 0.1684, 0.2631], ["Cu", "2a", 0, 0, 0], ["Se", "4e", 0.1275, 0.171, 0.3711], ["Se", "4e", 0.311, 0.6805, 0.368], ["O", "4e", 0.056, 0.1129, 0.8303], ["O", "4e", 0.1433, 0.1281, 0.1768], ["O", "4e", 0.2934, 0.2168, 0.4696], ["O", "4e", 0.3471, 0.6152, 0.571], ["O", "4e", 0.3805, 0.5137, 0.2797], ["O", "4e", 0.4384, 0.6555, 0.9069]], "relaxed_in": "r²SCAN", "starting_structure": "a calculated one from the Materials Project"}, "ground_state": {"method": "r²SCAN", "program": "dft", "energy_above_hull_meV_per_atom": 0, "magnetic_order": "antiferromagnetic"}, "notes_on_the_results": {"notes": ["Of the 5.91 that the ions add to the mean permittivity, 1.02 comes from the vibration at 136 cm⁻¹ (kinetic energy 47% La, 25% O and 24% Se), 0.58 from that at 183 cm⁻¹ (48% La, 33% O and 19% Se) and 0.56 from that at 146 cm⁻¹ (37% La, 36% Se and 23% O). The lowest vibration that adds 0.1 or more is at 49 cm⁻¹ (42% O, 35% Se and 20% Cu), and adds 0.25. The polar vibrations' mean frequency, weighted by what each adds and taken over inverse squares, is 127 cm⁻¹. That leaves out those under 49 cm⁻¹, which together add only 0.08.", "The lowest optical vibration's kinetic energy is 32% O, 28% Se, 26% Cu and 14% La, and the highest one's 89% O and 11% Se.", "The structure's symmetry forbids piezoelectricity.", "For comparison, the crystal was relaxed again and calculated wholly in PBEsol, with a U of 7 eV on Cu. Its volume there is 1.2% smaller. Its gap on the k-mesh is then 2.04 eV. That gives a mean electronic permittivity of 3.83 and a static one of 10.4, with the lowest vibration at 23 cm⁻¹. That relaxation, and any run in PBEsol with phonons or Berry phases, count in this record's times, but not in its values.", "The remaining notes are on the crystal's structure and ground state.", "Without a U, the gap in r²SCAN of a compound with moments on an open d shell can be several times too narrow."]}, "run_times": {"this_property": ["r²SCAN finite-difference Γ-point phonons with their ground state (38 atoms, 24 k-points, spin-polarised): 46 min on 16 vCPUs (AMD EPYC).", "r²SCAN single point with Berry-phase polarisation, 58 runs (38 atoms, 48 k-points, spin-polarised): 42 to 93 s each on 16 vCPUs (AMD EPYC), summing to 73 min.", "HSE06 single point (38 atoms, 12 k-points, spin-polarised): 1.7 min on 16 vCPUs (AMD EPYC).", "HSE06 DFPT permittivity and Born charges with their ground state (38 atoms, 12 k-points, further k-points of its own for the field's response, spin-polarised): 18 min on 32 vCPUs (AMD EPYC).", "PBEsol+U single point, 3 runs (38 atoms, spin-polarised): from 20 s (24 k-points) to 52 s (72 k-points) on 16 vCPUs (AMD EPYC), summing to 93 s.", "PBEsol+U search for the lowest filling of the orbitals (38 atoms, 6 k-points, spin-polarised, light settings): 42 s on 4 vCPUs (AMD EPYC).", "PBEsol+U relaxation (38 atoms, 24 k-points, spin-polarised, 7 steps): 61 s on 16 vCPUs (Intel Xeon).", "PBEsol+U single point with band energies, 2 runs (38 atoms, 72 k-points, spin-polarised): 69 s (bands at 39 k-points) and 2.0 min (bands at 82 k-points) on 16 vCPUs (AMD EPYC).", "PBEsol+U DFPT Γ-point phonons, permittivity and Born charges with their ground state (38 atoms, 24 k-points, further k-points of its own for the field's response, spin-polarised): 17 min on 16 vCPUs (AMD EPYC).", "Together these used 48 vCPU-hours."]}}